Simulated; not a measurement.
{"material": "amorphous Ti₀.₉Y₀.₁O₁.₉₅ on 4H-SiC", "family": "amorphous insulators on GaN and silicon carbide", "design": {"channel": "4H-SiC", "host": "Ti", "guest": "Y", "share": 0.1, "nitrogen": 0}, "what": "one cell of amorphous Ti₀.₉Y₀.₁O₁.₉₅", "formula": "Ti32Y4O70", "method": "Quenched from the melt with the learned potential PET-MAD, which also gave the vibrations, and relaxed with its cell in r²SCAN (our DFT code). The gap with vibrations is from one snapshot, so its difference from the gap at rest is noisy. A gap is at Γ. It passes over one filled level for every 20 anions, and up to as many empty ones that are spread over fewer than ten atoms. The number of empty levels that are passed over is 0 in r²SCAN, 0 in HSE06, and in dielectric-dependent PBE0 0 at rest and 3 in the snapshot. So those four gaps may not all end on the same level. With no empty level passed over in each, and the same filled ones, the gaps would be 3.34, 4.50, 4.99 and 4.48 eV. Our DFT code is version 0.2.0, and VASP is version 6.6.1, in our patched build r10. PET-MAD gives forces in two ways, as the gradient of its energy and by a quicker direct prediction, which needn't agree with it. This cell was quenched with the gradient, and the glasses in the method's own check against measurements with the direct forces. The optical permittivity is from r²SCAN in VASP.", "check_against_measurements": {"summary": "Barriers for holes were compared with 18 photoemission values from three groups, mostly of simple oxides on GaN. A change of insulator within one group's values was 0.63 eV off, against 1.03 eV for predicting no change, but among the metal oxides alone it was hardly better than predicting no change. Barriers for electrons failed the same check (1.6 eV off, no better than no change), and oxynitrides, the interface's own dipole and the other properties are unchecked.", "properties": {"barrier for holes": {"bar": "missed, with an error in a change of 0.63 eV, where 0.5 was allowed and predicting no change gives 1.03", "least_change_taken_as_resolved": "0.65 eV"}}, "failed": {"barrier for electrons": "an error in a change of 1.63 eV, against a bar of 0.50 and 1.60 for predicting no change"}}, "known_limit": "Against 12 measured cases on GaN and SiC, ten of this method's conduction edges were within about 0.8 eV, as often high as low. MgO's was about 3 eV too low, and that of an oxide of Al and Ti 1.5 eV too high. So a change in the barrier for electrons between insulators was no better than predicting none.", "caveats": ["By our own rule, a cell is partly crystallised if its cations' strongest Bragg peak is over half a perfect crystal's. Glassy ones have 0.15 to 0.4 of it, and some lie between.", "The hybrid's gaps of these glasses can miss those of real films by about 2 eV either way. Silica's is 9.9 eV against a measured 8.9 (Afanas'ev and Stesmans, 2000), and MgO's barriers on GaN are 2.3 eV for holes and 0.1 for electrons, against a measured 1.2 and 2.8 (Supardan and colleagues, 2019)."], "quench_ps": 13.8, "partly_crystallised": false, "density_g_cm3": 3.474, "optical_permittivity_zz": 4.542, "gap_ev": {"r2scan": 3.336, "hse06": 4.499, "dielectric_dependent_pbe0": 4.986, "dielectric_dependent_pbe0_with_vibrations": 4.911}, "cations": {"Ti": {"anions_around": 5.094, "median_bond_angstrom": 1.894}, "Y": {"anions_around": 7.5, "median_bond_angstrom": 2.346}}, "largest_force_left_ev_angstrom": 0.053, "structure_from_learned_potential": {"lattice_angstrom": [[11.266, 0.0, 0.0], [0.0, 11.266, 0.0], [0.0, 0.0, 11.266]], "sites_fractional": [["O", 0.6173, 0.2349, 0.7219], ["O", 0.9972, 0.0212, 0.4504], ["O", 0.1114, 0.7354, 0.8935], ["O", 0.4375, 0.4702, 0.1043], ["O", 0.1371, 0.3296, 0.6197], ["O", 0.2674, 0.2634, 0.9959], ["Ti", 0.4567, 0.3192, 0.2105], ["Ti", 0.8926, 0.5871, 0.6362], ["Ti", 0.4536, 0.645, 0.0895], ["Ti", 0.1364, 0.2905, 0.313], ["Ti", 0.133, 0.9395, 0.4637], ["Ti", 0.5129, 0.4147, 0.958], ["Ti", 0.8652, 0.953, 0.216], ["O", 0.8412, 0.8233, 0.2986], ["O", 0.1158, 0.1727, 0.2023], ["O", 0.3536, 0.7244, 0.4445], ["Ti", 0.4581, 0.1987, 0.7537], ["O", 0.3024, 0.0055, 0.0945], ["O", 0.2799, 0.7015, 0.7064], ["Ti", 0.3803, 0.0108, 0.2884], ["O", 0.8054, 0.0906, 0.2879], ["O", 0.1104, 0.8727, 0.6471], ["Y", 0.5992, 0.4332, 0.6779], ["Ti", 0.1073, 0.4667, 0.5464], ["O", 0.0672, 0.5996, 0.6475], ["O", 0.1665, 0.6604, 0.2174], ["O", 0.7893, 0.0614, 0.7868], ["O", 0.6553, 0.4495, 0.8895], ["O", 0.3206, 0.7305, 0.0481], ["Y", 0.6902, 0.1783, 0.1274], ["Y", 0.2883, 0.5448, 0.3367], ["Ti", 0.2534, 0.2173, 0.5844], ["O", 0.4267, 0.4051, 0.3484], ["Ti", 0.5147, 0.702, 0.7972], ["O", 0.4545, 0.5644, 0.7233], ["O", 0.4496, 0.6321, 0.2599], ["O", 0.2212, 0.9906, 0.3284], ["O", 0.774, 0.953, 0.0881], ["Ti", 0.1833, 0.003, 0.7311], ["O", 0.5569, 0.992, 0.0605], ["O", 0.8167, 0.6897, 0.5385], ["O", 0.2652, 0.5286, 0.5338], ["O", 0.4562, 0.9555, 0.4285], ["Ti", 0.1605, 0.196, 0.899], ["O", 0.8718, 0.4855, 0.9699], ["O", 0.4965, 0.6002, 0.9402], ["O", 0.4468, 0.3477, 0.8259], ["Ti", 0.7653, 0.6974, 0.3879], ["O", 0.6611, 0.668, 0.776], ["O", 0.027, 0.9255, 0.1896], ["Ti", 0.0279, 0.7396, 0.2608], ["O", 0.8547, 0.1863, 0.9902], ["O", 0.5881, 0.7437, 0.1174], ["Ti", 0.9101, 0.3462, 0.0399], ["O", 0.0927, 0.0765, 0.993], ["O", 0.5195, 0.844, 0.9018], ["O", 0.7735, 0.7261, 0.9685], ["O", 0.5168, 0.0474, 0.6672], ["O", 0.6226, 0.7734, 0.4042], ["O", 0.9712, 0.2634, 0.3785], ["Ti", 0.6428, 0.8539, 0.0229], ["O", 0.4325, 0.1574, 0.2422], ["O", 0.7178, 0.5461, 0.342], ["O", 0.0278, 0.3932, 0.1557], ["O", 0.1105, 0.4497, 0.3798], ["O", 0.516, 0.5476, 0.5106], ["Ti", 0.1342, 0.7281, 0.7292], ["Ti", 0.1482, 0.0324, 0.1404], ["Ti", 0.9321, 0.7577, 0.9368], ["Ti", 0.7716, 0.5695, 0.8694], ["O", 0.6919, 0.9556, 0.5714], ["O", 0.4015, 0.2625, 0.6057], ["Ti", 0.5375, 0.9206, 0.5692], ["Y", 0.8946, 0.4393, 0.3202], ["O", 0.0465, 0.0964, 0.7812], ["Ti", 0.5887, 0.4438, 0.395], ["O", 0.0912, 0.7982, 0.4031], ["Ti", 0.1696, 0.6739, 0.0425], ["O", 0.2585, 0.1683, 0.7589], ["O", 0.1961, 0.523, 0.0017], ["O", 0.9322, 0.913, 0.911], ["Ti", 0.8875, 0.1367, 0.4269], ["O", 0.8098, 0.3344, 0.1635], ["O", 0.2518, 0.37, 0.2128], ["Ti", 0.6971, 0.0976, 0.6608], ["O", 0.6602, 0.3658, 0.5041], ["O", 0.4872, 0.7825, 0.6445], ["O", 0.4453, 0.1053, 0.8907], ["O", 0.7912, 0.4902, 0.7162], ["O", 0.9088, 0.6661, 0.7961], ["O", 0.2302, 0.045, 0.5732], ["O", 0.0027, 0.72, 0.0843], ["Ti", 0.173, 0.3799, 0.0665], ["O", 0.2762, 0.9441, 0.8406], ["O", 0.607, 0.3189, 0.2671], ["O", 0.9314, 0.628, 0.3151], ["Ti", 0.3903, 0.6294, 0.5851], ["Ti", 0.4151, 0.9751, 0.9662], ["Ti", 0.4706, 0.7714, 0.343], ["O", 0.4256, 0.8709, 0.2258], ["O", 0.8005, 0.1672, 0.5545], ["O", 0.9365, 0.4731, 0.5256], ["O", 0.547, 0.2835, 0.0499], ["O", 0.2299, 0.2287, 0.4204], ["O", 0.0592, 0.3151, 0.9415], ["Ti", 0.9173, 0.0698, 0.8827]]}, "structure_after_r2scan": {"lattice_angstrom": [[11.22, 0.044, -0.046], [0.044, 11.239, -0.049], [-0.046, -0.049, 11.401]], "sites_fractional": [["O", 0.6187, 0.23, 0.7294], ["O", 0.9976, 0.0185, 0.45], ["O", 0.1093, 0.7306, 0.8897], ["O", 0.4426, 0.4697, 0.1041], ["O", 0.1423, 0.3365, 0.6189], ["O", 0.2665, 0.259, 0.0025], ["Ti", 0.4586, 0.3196, 0.207], ["Ti", 0.8921, 0.5904, 0.6346], ["Ti", 0.4489, 0.6447, 0.0845], ["Ti", 0.1442, 0.2883, 0.3177], ["Ti", 0.135, 0.9363, 0.4647], ["Ti", 0.5138, 0.4126, 0.9578], ["Ti", 0.8624, 0.9535, 0.2158], ["O", 0.8411, 0.8222, 0.295], ["O", 0.1206, 0.1717, 0.2074], ["O", 0.3585, 0.7295, 0.4431], ["Ti", 0.4572, 0.1932, 0.7604], ["O", 0.2925, 0.9992, 0.0855], ["O", 0.293, 0.7019, 0.7153], ["Ti", 0.3811, 0.02, 0.3083], ["O", 0.8089, 0.0929, 0.2899], ["O", 0.1178, 0.8708, 0.6424], ["Y", 0.5956, 0.4221, 0.6758], ["Ti", 0.1105, 0.4723, 0.5454], ["O", 0.0691, 0.6053, 0.6488], ["O", 0.1652, 0.6623, 0.2137], ["O", 0.7925, 0.0596, 0.7879], ["O", 0.6531, 0.4488, 0.8869], ["O", 0.3172, 0.7367, 0.0467], ["Y", 0.6961, 0.1812, 0.1279], ["Y", 0.2869, 0.5491, 0.3339], ["Ti", 0.2564, 0.2204, 0.5872], ["O", 0.4316, 0.4116, 0.3411], ["Ti", 0.5005, 0.6966, 0.7977], ["O", 0.4569, 0.5569, 0.715], ["O", 0.4383, 0.6413, 0.2513], ["O", 0.2213, 0.9881, 0.3335], ["O", 0.7686, 0.9571, 0.0902], ["Ti", 0.1804, 0.0063, 0.728], ["O", 0.5513, 0.9875, 0.0567], ["O", 0.8206, 0.6946, 0.5355], ["O", 0.2666, 0.5364, 0.5285], ["O", 0.459, 0.962, 0.4412], ["Ti", 0.1615, 0.1957, 0.9019], ["O", 0.87, 0.4876, 0.9658], ["O", 0.48, 0.5933, 0.9341], ["O", 0.4442, 0.344, 0.8303], ["Ti", 0.7714, 0.6922, 0.385], ["O", 0.6513, 0.6716, 0.7893], ["O", 0.0252, 0.9251, 0.1894], ["Ti", 0.0265, 0.7421, 0.2575], ["O", 0.8525, 0.1901, 0.9899], ["O", 0.5832, 0.7412, 0.111], ["Ti", 0.9089, 0.3502, 0.0368], ["O", 0.0825, 0.0825, 0.9961], ["O", 0.511, 0.8399, 0.9018], ["O", 0.7732, 0.7298, 0.969], ["O", 0.5152, 0.0431, 0.6786], ["O", 0.6265, 0.767, 0.3914], ["O", 0.9773, 0.262, 0.3809], ["Ti", 0.6388, 0.8515, 0.0184], ["O", 0.4237, 0.1609, 0.2441], ["O", 0.724, 0.5361, 0.3499], ["O", 0.0279, 0.3946, 0.1517], ["O", 0.1123, 0.4497, 0.3797], ["O", 0.5202, 0.5461, 0.5051], ["Ti", 0.1452, 0.7297, 0.7298], ["Ti", 0.1449, 0.0318, 0.1381], ["Ti", 0.9304, 0.7569, 0.9348], ["Ti", 0.7682, 0.5705, 0.8625], ["O", 0.6919, 0.954, 0.5749], ["O", 0.4061, 0.2615, 0.6117], ["Ti", 0.5375, 0.9206, 0.5792], ["Y", 0.9019, 0.4376, 0.3173], ["O", 0.0452, 0.0956, 0.7834], ["Ti", 0.5932, 0.4343, 0.3945], ["O", 0.0894, 0.7965, 0.3993], ["Ti", 0.1679, 0.6754, 0.0405], ["O", 0.2566, 0.1709, 0.7591], ["O", 0.2004, 0.5233, 0.0048], ["O", 0.9325, 0.9132, 0.9142], ["Ti", 0.8909, 0.1374, 0.4291], ["O", 0.811, 0.3391, 0.1612], ["O", 0.2523, 0.3714, 0.214], ["Ti", 0.7018, 0.097, 0.6634], ["O", 0.6519, 0.3499, 0.5054], ["O", 0.492, 0.776, 0.6423], ["O", 0.438, 0.1046, 0.8947], ["O", 0.7831, 0.4959, 0.7086], ["O", 0.9019, 0.6645, 0.7948], ["O", 0.2274, 0.0497, 0.5723], ["O", 0.0018, 0.7209, 0.0806], ["Ti", 0.1729, 0.3806, 0.0685], ["O", 0.2698, 0.9444, 0.8379], ["O", 0.6098, 0.3118, 0.2675], ["O", 0.9305, 0.627, 0.3097], ["Ti", 0.3995, 0.6289, 0.5782], ["Ti", 0.4091, 0.9716, 0.967], ["Ti", 0.472, 0.7747, 0.3391], ["O", 0.4307, 0.8883, 0.234], ["O", 0.8064, 0.1639, 0.559], ["O", 0.9395, 0.4773, 0.525], ["O", 0.5479, 0.2808, 0.0515], ["O", 0.2415, 0.2283, 0.4224], ["O", 0.0607, 0.3171, 0.9393], ["Ti", 0.9197, 0.0706, 0.8875]]}, "run_times": ["r²SCAN and HSE06 on the channel's crystal in our DFT code (8 atoms): 8 s on 16 vCPUs (Intel Xeon).", "melt and quench of the insulator on the channel with PET-MAD, 10 runs (286 atoms): 835 to 1,881 s each on 16 vCPUs (AMD EPYC, Intel Xeon).", "r²SCAN relaxation of the stack in our DFT code, 10 runs (382 atoms): 216 to 406 s each on 16 vCPUs (AMD EPYC, Intel Xeon).", "melt, quench and vibrations of the glass with PET-MAD, on its energy's gradient, 6 runs (106 atoms): 2,043 to 2,252 s each on 4 vCPUs (Intel Xeon).", "r²SCAN relaxation of the glass in our DFT code, 6 runs (106 atoms): 168 to 491 s each on 16 vCPUs (AMD EPYC, Intel Xeon).", "levels of the glass in our DFT code, once with HSE06 and twice with dielectric-dependent PBE0, 6 runs (106 atoms): 276 to 435 s each on 16 vCPUs (AMD EPYC)."]}